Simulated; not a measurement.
{"formula": "Sc2CoZnC", "space_group": "P4/mmm", "property": "electric field gradients and quadrupole couplings", "method": {"name": "r²SCAN", "program": "dft", "known_error": "In our tests on 74 crystals, none a known magnet or with a U, 83 quadrupole couplings lay typically 10% from the measured ones, but small ones can be far off, and in four salts with nearly degenerate d orbitals Fe's Mössbauer splittings were mostly 1.6 to 3 times too large."}, "notes": ["The gradients are for atoms at rest. Vzz is the tensor's principal value of largest size. A coupling is the size of eQVzz/h, for the isotope's tabulated quadrupole moment Q (Stone, IAEA, INDC(NDS)-0833, 2021).", "The gradients are those of the magnetic state, whose order, uneven filling of the orbitals or slight distortion can give a site a gradient or an asymmetry that the structure's symmetry forbids. Where it makes a site's atoms differ, the largest is given. An NQR line leaves out the hyperfine field of that order, which would split it.", "The remaining notes are on the crystal's structure and ground state.", "r²SCAN puts the magnetic metals Cr, Fe and Co too low in energy beside many of their compounds, so one that has been made can seem unstable, most of all where that element is among its competing phases.", "r²SCAN can give a metal moments that are too large, or that the real one lacks, and can choose the wrong order."], "caution": "Some of these results are doubtful; see the notes after them.", "structure": {"cell": {"a": 4.57, "c": 3.601}, "sites": [["Sc", "2e", 0, 0.5, 0.5], ["Co", "1a", 0, 0, 0], ["Zn", "1c", 0.5, 0.5, 0], ["C", "1b", 0, 0, 0.5]], "relaxed_in": "r²SCAN", "starting_structure": "a calculated one from the Open Quantum Materials Database"}, "values": {"sites": {"Sc": {"Vzz_1e21_V_per_m2": -7.2, "asymmetry": 0.38, "Vzz_axis": "at right angles to c (towards a neighbouring C)", "isotope": "45Sc", "quadrupole_coupling_size_MHz": 38.3, "highest_NQR_line_MHz": 8.09}, "Co": {"Vzz_1e21_V_per_m2": -7.01, "asymmetry": 0.0, "isotope": "59Co", "quadrupole_coupling_size_MHz": 71.2, "highest_NQR_line_MHz": 15.3}, "Zn": {"Vzz_1e21_V_per_m2": -2.49, "asymmetry": 0.0, "isotope": "67Zn", "quadrupole_coupling_size_MHz": 7.33, "highest_NQR_line_MHz": 2.2}, "C": {"Vzz_1e21_V_per_m2": -2.01, "asymmetry": 0.0}}}, "ground_state": {"method": "r²SCAN", "program": "dft", "energy_above_hull_meV_per_atom": 51, "magnetic_order": "antiferromagnetic"}, "notes_on_the_results": {"notes": ["At Co, Zn and C, a coarser mesh of k-points may change the gradient by up to a quarter, or by 0.04 × 10²¹ V/m² where it is small."]}, "run_times": {"this_property": ["r²SCAN single point with electric field gradients, 2 runs (10 atoms, spin-polarised): 31 s (1,176 k-points) and 61 s (2,592 k-points) on 16 vCPUs (AMD EPYC)."]}}